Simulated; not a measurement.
{"formula": "AgBiOTe", "space_group": "P4/nmm", "property": "band gap under pressure", "method": {"name": "r²SCAN, from cells of slightly less and more volume with the shape and atoms relaxed, at 0 K", "program": "dft", "known_error": "In our tests of r²SCAN on nine mostly stiff crystals without moments, the gap's dE/d ln V was on average 1.0 eV from the measured one and its dE/dP 7 meV per GPa, though a soft crystal's error per GPa can be many times that."}, "notes": ["The remaining notes are on the crystal's structure and ground state.", "The ground state's two gaps alone don't show whether spin–orbit coupling has inverted the bands.", "r²SCAN puts Cu's and Ag's filled d levels too high, so such a compound's gap is typically 0.6 to 1.1 eV too narrow, and can close.", "With spin–orbit coupling a gap in r²SCAN is usually too narrow, unless the bands are inverted, so it needn't be nearer the real one than the gap without."], "caution": "Some of these results are doubtful; see the notes after them.", "structure": {"origin_choice": 2, "cell": {"a": 4.094, "c": 10.139}, "sites": [["Ag", "2a", 0.75, 0.25, 0], ["Bi", "2c", 0.25, 0.25, 0.3823], ["O", "2b", 0.75, 0.25, 0.5], ["Te", "2c", 0.25, 0.25, 0.7968]], "relaxed_in": "r²SCAN", "starting_structure": "a calculated one, made by putting other elements into a structure from the Materials Project or the Crystallography Open Database and relaxing it with the learned potential PET-OMat"}, "values": {"gap_slope_with_pressure_meV_per_GPa": 48.6, "gap_slope_with_log_volume_eV": -3.49, "least_direct_gap_slope_with_log_volume_eV": -3.88, "hydrostatic_bulk_modulus_GPa": 71.8}, "ground_state": {"method": "r²SCAN", "program": "dft", "energy_above_hull_meV_per_atom": 13, "band_gap_eV": 0.33, "band_gap_with_spin_orbit_eV": 0.14, "magnetic_order": "none"}, "notes_on_the_results": {"notes": ["With 1% less and more volume (steps of 0.01 in ln V), and the shape and atoms relaxed, the pressure changes by +0.73 and −0.70 GPa, which is a bulk modulus of 71.8 GPa. Each 1% of volume changes a by 0.27% and c by 0.46%.", "The r²SCAN gap changes by +35 meV when squeezed and by −35 meV when stretched, so dE/d ln V is −3.49 eV and dE/dP is 48.6 meV per GPa.", "The least direct gap changes by +39 meV when squeezed and by −38 meV when stretched, so its dE/d ln V is −3.88 eV and its dE/dP is 54.1 meV per GPa.", "Spin–orbit coupling more than halves the gap in r²SCAN, so these values, which leave it out, may be far off."]}, "run_times": {"this_property": ["r²SCAN relaxation in a fixed cell, 5 runs (8 atoms, 256 k-points): from 13 s (1 step) to 29 s (3 steps) on 4 vCPUs (AMD EPYC), summing to 1.7 min.", "r²SCAN single point with band energies, 3 runs (8 atoms, 128 k-points, bands at 32 k-points): 10 to 12 s each on 4 vCPUs (AMD EPYC), summing to 33 s.", "Together these used 9.1 vCPU-minutes."]}}